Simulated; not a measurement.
{"material": "amorphous SiO₂/largely crystalline HfO₂ with an oxide layer of 75% Ba and 25% Nb", "family": "dipole layers between amorphous silica and largely crystalline hafnia", "design": {"dopant": "Nb", "codopant": "Ba", "share": 75}, "added_cations_1e14_per_cm2": {"Ba": 5.44, "Nb": 1.81}, "method": "Learned potentials made this structure. NEP89 quenched the two films, and PET-MAD relaxed them, and then, with every mass set to 25 u, melted the middle of the stack at 5000 K, held it at 3200 K for 4.5 ps, cooled it to 1400 K in 9 ps and then to 100 K, and relaxed it. r²SCAN at 500 eV (PAW, Γ point, dipole correction) then relaxed it for up to 12 steps, towards 0.12 eV/Å. Atoms tagged 0 stayed where the potentials put them, and those tagged 2 moved as one body. The undoped stacks' and crystalline oxides' values were calculated beforehand in the DFT code, with the same PAW files. A threshold shift is the vacuum step of a blank, which is the same stack with a layer of HfO₂, less this stack's.", "check_against_measurements": "This method missed its check: for six elements, differences between mean shifts were 0.32 V off, where 0.25 was allowed and predicting no change gives 0.44. That supports a large change's direction, and not its size. The other quantities are unchecked. No measured shift was compared for Ba. No measured shift was compared for Nb.", "limits": "There is no silicon channel, gate metal or fixed charge, and the layer was put at the interface by hand. The potentials have no explicit long-range electrostatics. PET-MAD's energies favour large dipoles more than r²SCAN's do, so it probably exaggerates differences between layers. The slab's free faces can set its gap. The melt's height is fixed by an assumed volume for each oxide, which the added thickness mostly repeats.", "note": "This is one small glass. Its step scatters from glass to glass by 0.6 to 1.2 V, depending on the layer, so only the mean of many is a prediction. A state's shares are as the DFT code divides it among the atoms, and another division would give other shares.", "zero_of_the_shifts": "The blank only adds HfO₂ to HfO₂, which should shift nothing, yet its vacuum step lies 0.26 ± 0.05 V from that of the stack with no layer, for an unknown cause. So the zero of these shifts is unsure by about that much, and those from the blank were mostly more negative than the measured ones.", "threshold_shift_of_all_cells_V": {"mean": -1.18, "standard_error": 0.075, "cells": 127, "mean_from_the_stack_with_no_layer": -0.92}, "r2SCAN": {"vacuum_step_hafnia_less_silica_eV": 0.35, "slab_gap_eV": 3.38, "highest_filled_state_shares": {"O": 0.94, "Si": 0.0, "Hf": 0.05, "Ba": 0.0, "Nb": 0.0}, "lowest_empty_state_shares": {"O": 0.33, "Si": 0.0, "Hf": 0.08, "Ba": 0.01, "Nb": 0.57}, "threshold_shift_V": -0.804, "largest_force_left_eV_per_angstrom": 0.105, "dopants": {"Ba": {"effective_coordination_number": 5.37, "oxygen_bond_angstrom": 2.71, "share_of_its_oxygens_on_Si": 0.62, "share_of_its_oxygens_on_Hf": 0.46}, "Nb": {"effective_coordination_number": 4.61, "oxygen_bond_angstrom": 1.917, "share_of_its_oxygens_on_Si": 0.0, "share_of_its_oxygens_on_Hf": 0.9}}, "Si_O_Si_bridges": 43, "oxygens_on_one_Si": 10, "O_O_bonds": 0}, "structure_from_the_learned_potentials": {"cell_angstrom": [10.5, 10.5, 30.0], "elements": "O O Si Si Si O O O Si O O Si O O Si O Si O Si Si O O O O O Si O Si O O O O Si O Si Si O O Si O O O O Si O O O O O O Si O O Si O O O O O O Si O Si O Si Si O O O Si Si O O O O O O O Hf O O Hf O Hf O Hf Hf O Hf O Hf Hf O O Hf O O O Hf O O O O O O Hf O O Hf O O Hf O O Hf O Hf O Hf O Hf Hf Hf O Hf O Hf O O O Hf O O O O O O O O O Hf O O Hf Ba O O O O Ba Nb O Ba O O Ba Ba O O O O Ba Nb", "tags": "1110001110011001101110100001111000000010001001111010111100111110101110002211112111212211122112112221222112211121111121111221221112121211221111121111111111111111111", "positions_angstrom": [[4.606, 0.06, 10.905], [6.819, 1.456, 10.574], [0.678, 6.384, 11.21], [5.177, 0.056, 6.978], [10.236, 8.836, 7.364], [8.065, 0.122, 8.677], [2.104, 2.077, 16.321], [10.406, 1.155, 9.643], [5.743, 2.849, 14.664], [1.141, 4.42, 7.758], [4.697, 5.555, 5.798], [2.369, 2.345, 12.04], [6.649, 3.747, 15.659], [2.021, 5.082, 5.393], [1.091, 3.98, 6.191], [0.303, 7.88, 11.703], [3.213, 10.141, 11.651], [6.965, 6.523, 6.941], [9.359, 10.391, 9.657], [4.662, 3.94, 9.319], [1.528, 6.367, 9.814], [5.476, 10.496, 8.541], [7.969, 6.761, 9.342], [4.266, 1.364, 6.579], [8.49, 2.088, 6.948], [3.159, 6.142, 5.923], [2.283, 10.496, 5.608], [5.498, 0.998, 9.862], [3.156, 4.467, 9.211], [2.042, 10.15, 10.473], [5.16, 4.536, 10.738], [9.384, 10.019, 6.568], [2.674, 8.983, 6.121], [4.204, 9.258, 6.699], [2.622, 1.268, 6.591], [8.585, 3.684, 6.605], [8.774, 4.814, 7.785], [2.877, 6.382, 7.511], [1.546, 0.964, 9.634], [6.706, 0.15, 6.372], [2.934, 7.616, 5.24], [1.292, 8.655, 6.953], [9.14, 10.008, 11.21], [8.154, 0.487, 7.099], [1.854, 2.555, 6.013], [8.21, 7.656, 11.71], [2.122, 2.223, 10.454], [6.204, 1.318, 14.696], [3.455, 3.461, 12.335], [9.471, 7.399, 7.171], [2.748, 3.502, 15.817], [7.084, 4.106, 6.014], [7.359, 5.258, 11.578], [0.776, 4.281, 13.417], [4.702, 2.338, 9.307], [4.562, 5.826, 12.937], [10.009, 3.853, 5.758], [5.543, 4.683, 8.161], [3.448, 8.776, 12.439], [9.818, 5.595, 10.818], [8.325, 6.246, 10.869], [1.833, 4.254, 14.658], [9.417, 8.686, 12.176], [2.164, 1.002, 8.151], [4.799, 4.375, 12.325], [2.068, 5.464, 8.574], [0.948, 2.846, 12.641], [2.799, 0.896, 12.661], [5.905, 3.473, 13.144], [8.352, 6.4, 7.804], [6.032, 5.204, 6.688], [10.206, 9.215, 8.945], [9.375, 3.402, 23.116], [1.869, 10.263, 22.497], [9.987, 1.872, 21.206], [2.726, 8.303, 21.0], [7.533, 2.484, 18.736], [1.347, 9.518, 18.978], [3.312, 8.663, 22.946], [9.134, 0.12, 19.621], [7.429, 6.945, 22.274], [1.026, 6.957, 20.63], [9.954, 8.747, 24.76], [5.852, 3.773, 21.665], [1.9, 1.668, 24.422], [3.081, 1.627, 22.759], [5.95, 7.536, 17.469], [5.054, 5.799, 21.873], [6.321, 3.813, 17.654], [4.129, 3.445, 22.912], [8.686, 1.484, 22.911], [0.532, 0.04, 20.777], [10.305, 8.596, 20.754], [6.81, 4.819, 23.656], [5.926, 0.062, 21.822], [5.262, 5.526, 17.545], [9.766, 7.097, 22.875], [7.212, 7.81, 24.687], [5.937, 6.683, 23.735], [5.081, 3.975, 19.692], [9.88, 10.238, 22.621], [1.504, 3.619, 22.622], [1.981, 8.715, 24.576], [6.941, 2.06, 22.113], [9.583, 8.8, 17.422], [0.626, 6.989, 24.336], [1.723, 6.879, 22.637], [2.246, 1.681, 20.959], [5.971, 7.541, 20.782], [7.395, 6.912, 19.435], [1.892, 5.094, 24.645], [3.944, 2.055, 19.285], [3.274, 0.394, 18.312], [8.02, 4.962, 17.679], [8.614, 8.641, 19.311], [7.418, 9.144, 21.01], [8.719, 5.307, 22.877], [2.54, 3.466, 19.082], [1.039, 3.405, 20.543], [2.94, 4.704, 16.865], [1.298, 0.583, 17.465], [3.023, 5.24, 22.936], [0.512, 3.451, 24.316], [2.436, 5.258, 20.757], [8.382, 8.606, 23.282], [9.896, 1.486, 24.604], [3.413, 8.89, 19.105], [10.287, 5.263, 21.083], [5.027, 2.246, 17.626], [7.379, 10.4, 23.28], [3.537, 5.299, 18.767], [9.916, 5.277, 24.657], [0.78, 1.508, 19.152], [5.396, 8.455, 22.498], [2.102, 6.996, 18.672], [4.983, 9.535, 20.227], [3.942, 6.83, 23.997], [4.307, 0.087, 23.184], [9.745, 4.419, 13.721], [4.592, 7.077, 19.385], [8.789, 5.271, 19.477], [4.822, 1.691, 21.058], [7.059, 9.099, 18.079], [0.688, 10.336, 24.21], [5.343, 7.469, 11.151], [0.579, 6.729, 16.032], [1.347, 5.56, 12.465], [4.221, 8.481, 17.217], [1.601, 9.326, 16.403], [8.06, 10.033, 15.617], [0.702, 7.883, 17.387], [10.039, 6.853, 18.974], [8.433, 5.931, 15.198], [4.139, 3.022, 15.058], [6.583, 7.692, 15.667], [8.33, 2.89, 11.853], [4.217, 0.224, 15.791], [7.674, 4.573, 21.048], [10.022, 3.645, 19.098], [9.334, 8.988, 13.71], [9.768, 1.211, 17.109], [2.908, 6.942, 14.539], [9.25, 1.831, 18.808]]}, "structure_after_r2SCAN": {"cell_angstrom": [10.5, 10.5, 30.0], "elements": "O O Si Si Si O O O Si O O Si O O Si O Si O Si Si O O O O O Si O Si O O O O Si O Si Si O O Si O O O O Si O O O O O O Si O O Si O O O O O O Si O Si O Si Si O O O Si Si O O O O O O O Hf O O Hf O Hf O Hf Hf O Hf O Hf Hf O O Hf O O O Hf O O O O O O Hf O O Hf O O Hf O O Hf O Hf O Hf O Hf Hf Hf O Hf O Hf O O O Hf O O O O O O O O O Hf O O Hf Ba O O O O Ba Nb O Ba O O Ba Ba O O O O Ba Nb", "tags": "1110001110011001101110100001111000000010001001111010111100111110101110002211112111212211122112112221222112211121111121111221221112121211221111121111111111111111111", "positions_angstrom": [[4.511, 0.18, 10.882], [6.765, 1.503, 10.551], [0.588, 6.521, 11.123], [5.177, 0.056, 6.978], [10.236, 8.836, 7.364], [8.065, 0.122, 8.677], [1.96, 2.634, 16.28], [10.386, 1.26, 9.412], [5.637, 3.401, 14.737], [1.141, 4.42, 7.758], [4.697, 5.555, 5.798], [2.267, 2.586, 12.008], [6.521, 4.403, 15.634], [2.021, 5.082, 5.393], [1.091, 3.98, 6.191], [0.313, 8.037, 11.623], [3.116, 10.362, 11.681], [6.965, 6.523, 6.941], [9.405, 10.472, 9.601], [4.667, 3.969, 9.324], [1.417, 6.406, 9.722], [5.476, 10.496, 8.541], [7.897, 6.841, 9.287], [4.266, 1.364, 6.579], [8.49, 2.088, 6.948], [3.159, 6.142, 5.923], [2.283, 10.496, 5.608], [5.447, 1.054, 9.83], [3.175, 4.555, 9.285], [1.944, 10.332, 10.519], [5.282, 4.469, 10.717], [9.384, 10.019, 6.568], [2.674, 8.983, 6.121], [4.204, 9.258, 6.699], [2.622, 1.268, 6.591], [8.585, 3.684, 6.605], [8.774, 4.814, 7.785], [2.877, 6.382, 7.511], [1.501, 1.109, 9.606], [6.706, 0.15, 6.372], [2.934, 7.616, 5.24], [1.292, 8.655, 6.953], [9.306, 10.272, 11.195], [8.154, 0.487, 7.099], [1.854, 2.555, 6.013], [8.235, 8.017, 11.53], [1.982, 2.408, 10.425], [6.138, 1.885, 14.784], [3.361, 3.703, 12.24], [9.471, 7.399, 7.171], [2.619, 4.043, 15.8], [7.084, 4.106, 6.014], [7.188, 5.737, 11.689], [0.629, 4.517, 13.368], [4.642, 2.366, 9.237], [4.34, 6.131, 12.664], [10.009, 3.853, 5.758], [5.543, 4.683, 8.161], [3.353, 9.044, 12.527], [9.678, 5.784, 10.806], [8.236, 6.529, 10.855], [1.651, 4.681, 14.614], [9.485, 8.917, 12.119], [2.164, 1.002, 8.151], [4.686, 4.641, 12.235], [2.068, 5.464, 8.574], [0.868, 3.046, 12.678], [2.754, 1.158, 12.64], [5.793, 3.899, 13.173], [8.352, 6.4, 7.804], [6.032, 5.204, 6.688], [10.206, 9.215, 8.945], [9.287, 4.267, 22.992], [1.781, 11.128, 22.373], [9.911, 2.764, 21.068], [2.717, 9.099, 20.883], [7.444, 3.358, 18.725], [1.325, 10.274, 18.989], [3.224, 9.528, 22.822], [9.044, 0.989, 19.538], [7.34, 7.817, 22.152], [0.964, 7.836, 20.524], [9.866, 9.611, 24.636], [5.758, 4.621, 21.542], [1.812, 2.533, 24.298], [2.993, 2.491, 22.635], [5.991, 8.225, 17.366], [4.969, 6.655, 21.761], [6.187, 4.589, 17.626], [4.041, 4.31, 22.788], [8.598, 2.348, 22.787], [0.452, 0.903, 20.677], [10.223, 9.43, 20.668], [6.722, 5.684, 23.532], [5.843, 0.908, 21.698], [5.114, 6.293, 17.384], [9.678, 7.961, 22.751], [7.124, 8.674, 24.563], [5.849, 7.548, 23.611], [4.967, 4.812, 19.581], [9.792, 11.103, 22.496], [1.416, 4.483, 22.498], [1.893, 9.579, 24.452], [6.847, 2.921, 21.989], [9.816, 9.948, 17.396], [0.538, 7.854, 24.212], [1.635, 7.743, 22.513], [2.126, 2.539, 20.841], [5.872, 8.367, 20.672], [7.31, 7.781, 19.317], [1.804, 5.958, 24.521], [3.763, 2.803, 19.164], [3.155, 1.137, 18.201], [7.854, 5.828, 17.58], [8.566, 9.533, 19.202], [7.342, 10.006, 20.863], [8.632, 6.171, 22.753], [2.422, 4.281, 18.976], [0.943, 4.279, 20.43], [2.82, 5.353, 16.714], [1.026, 1.162, 17.404], [2.935, 6.104, 22.812], [0.424, 4.316, 24.192], [2.344, 6.105, 20.633], [8.294, 9.471, 23.158], [9.808, 2.351, 24.48], [3.392, 9.683, 18.963], [10.193, 6.16, 20.938], [4.888, 3.056, 17.558], [7.291, 11.264, 23.156], [3.448, 6.078, 18.647], [9.828, 6.142, 24.533], [0.687, 2.28, 18.998], [5.308, 9.319, 22.374], [2.035, 7.756, 18.51], [4.944, 10.347, 20.066], [3.854, 7.694, 23.873], [4.22, 0.952, 23.06], [9.588, 4.67, 13.624], [4.536, 7.841, 19.264], [8.687, 6.129, 19.356], [4.704, 2.502, 20.925], [7.156, 9.85, 17.807], [0.6, 11.201, 24.086], [5.383, 7.903, 11.272], [0.339, 7.438, 15.929], [1.248, 5.71, 12.361], [4.319, 9.261, 17.135], [1.702, 9.906, 16.358], [8.048, 10.608, 15.479], [0.648, 8.574, 17.272], [9.917, 7.748, 18.794], [8.363, 6.445, 15.026], [4.014, 3.587, 15.02], [6.618, 8.284, 15.548], [8.023, 3.245, 11.868], [3.994, 0.796, 15.646], [7.574, 5.445, 20.911], [9.953, 4.52, 18.959], [9.365, 9.174, 13.656], [9.604, 2.095, 16.998], [2.732, 7.247, 14.449], [9.166, 2.706, 18.705]]}, "run_times": ["melt and quench of 2 cells with the learned potential PET-MAD, 64 runs (163 atoms): 2,901 to 10,385 s each on 4 vCPUs (AMD EPYC, Intel Xeon).", "r²SCAN relaxation, 127 runs (163 atoms): 127 to 1,508 s each on 16 vCPUs (AMD EPYC, Intel Xeon).", "HSE06 single point, 4 runs (163 atoms): 476 to 915 s each on 16 vCPUs (AMD EPYC, Intel Xeon)."]}